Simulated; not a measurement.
{"formula": "Ba3OsN3", "space_group": "P6_3/m", "property": "band gap and magnetic moments under pressure", "method": {"name": "r²SCAN, from cells of slightly less and more volume with the shape and atoms relaxed, at 0 K", "program": "dft", "known_error": "In our tests of r²SCAN on nine mostly stiff crystals without moments, the gap's dE/d ln V was on average 1.0 eV from the measured one and its dE/dP 7 meV per GPa, though a soft crystal's error per GPa can be many times that, and those tests say nothing of a magnet's slopes."}, "notes": ["The slopes leave out spin–orbit coupling, which can change them.", "The remaining notes are on the crystal's structure and ground state.", "The magnetic orders were compared without spin–orbit coupling, which is strong on Os, and can change which is lowest.", "r²SCAN can choose the wrong magnetic order, or give one to a crystal that really has none."], "caution": "Some of these results are doubtful; see the notes after them.", "structure": {"cell": {"a": 8.165, "c": 5.636}, "sites": [["Ba", "6h", 0.3631, 0.1015, 0.25], ["Os", "2c", "1/3", "2/3", 0.25], ["N", "6h", 0.1161, 0.6832, 0.25]], "relaxed_in": "r²SCAN", "starting_structure": "a calculated one from the Materials Project"}, "values": {"gap_slope_with_pressure_meV_per_GPa": 12.0, "gap_slope_with_log_volume_eV": -0.66, "least_direct_gap_slope_with_log_volume_eV": -0.27, "log_moment_slope_with_log_volume": 0.4, "hydrostatic_bulk_modulus_GPa": 54.9}, "ground_state": {"method": "r²SCAN", "program": "dft", "energy_above_hull_meV_per_atom": 0, "band_gap_eV": 0.39, "band_gap_with_spin_orbit_eV": 0.29, "magnetic_order": "antiferromagnetic"}, "notes_on_the_results": {"notes": ["With 1% less and more volume (steps of 0.01 in ln V), and the shape and atoms relaxed, in the same magnetic order, the pressure changes by +0.57 and −0.53 GPa, which is a bulk modulus of 54.9 GPa. Each 1% of volume changes a by 0.36% and c by 0.29%.", "The r²SCAN gap changes by +7 meV when squeezed and by −6 meV when stretched, so dE/d ln V is −0.66 eV and dE/dP is 12.0 meV per GPa.", "The least direct gap changes by +3 meV when squeezed and by −3 meV when stretched, so its dE/d ln V is −0.27 eV and its dE/dP is 4.9 meV per GPa.", "The integral of the spin density's size, which is 0.32 μB per atom, changes by −0.40% when squeezed and by +0.40% when stretched, so d ln m/d ln V is 0.40.", "Its elastic constants didn't settle whether the structure is mechanically stable, and these results are for it with its symmetry kept.", "A slope of under 1 eV in the volume is within the method's error, so even its sign is unsure.", "The remaining notes are on the crystal's structure and ground state.", "Without a U, the gap in r²SCAN of a compound with moments on an open d shell can be several times too narrow."]}, "run_times": {"this_property": ["r²SCAN relaxation in a fixed cell, 7 runs (14 atoms, 175 k-points, spin-polarised): from 26 s (1 step) to 58 s (4 steps) on 16 vCPUs (Intel Xeon), summing to 4.7 min.", "r²SCAN single point with band energies, 3 runs (14 atoms, 175 k-points, bands at 34 k-points, spin-polarised): 27 to 42 s each on 16 vCPUs (Intel Xeon), summing to 99 s.", "Together these used 1.7 vCPU-hours."]}}